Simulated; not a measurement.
{"material": "A free film of tetragonal (P4₂/nmc) Hf0.5Zr0.5O2 with (112) faces, 8 layers of cations thick, at +1.5% biaxial strain, bare", "series": ["A free film of tetragonal (P4₂/nmc) Hf0.5Zr0.5O2 with (112) faces, 8 layers of cations thick, bare. What changes is the strain.", "A free film of a compound in the phase tetragonal (P4₂/nmc) with (112) faces, 8 layers of cations thick, at +1.5% biaxial strain, bare. What changes is the compound.", "A free film of Hf0.5Zr0.5O2 with faces that come from the fluorite cube's {110}, 8 layers of cations thick, at +1.5% biaxial strain, bare. What changes is the phase and its face."], "method": "Plane-wave PAW DFT in VASP 6.6.1, with static nuclei and a 600 eV cutoff, on a neutral periodic film of Hf8Zr8O32 with 14 Å of vacuum and a dipole correction. It was cut from the crystal's r²SCAN+rVV10 structure (indexed on a cell of 3.580, 3.580 and 5.181 Å at 90.0°, 90.0° and 90.0°), with a face of 5.138 × 7.352 Å at 90.0°. Hf and Zr fill alternate planes, which cross the film. Energies are on a 2×1 k-mesh that is shifted off Γ. Levels are on a 2×2 one with Γ, which can miss a band's edge, and so are HSE06's energies, as differences from r²SCAN+rVV10's. One-shot HSE06 is HSE06's energy and levels on r²SCAN+rVV10's orbitals, without self-consistency. There is no vibrational energy, substrate or electrode. The learned potential PET-MAD, with an electrostatic term of ours, relaxed 237 arrangements of a face on 1 cut between the layers of cations, with the inside held, and then 49 whole films. It also relaxed 26 starts made from the forms that like films take at another thickness or strain, in a smaller cell or in a like compound, or from its own with Hf and Zr exchanged. With steps from PET-MAD, r²SCAN+rVV10 relaxed 6 structures, and this is the lowest that keeps the phase. The others ended +0.04, -0.14, -1.35, -1.36 and -1.36 eV from it. One that only DFT keeps may have little or no barrier against leaving its phase. No larger cell was searched, and no other phase unless this film or a like one fell into it. Every atom was free, with no symmetry. The other functionals' values are single points on that structure and on its crystal's. By our own marks, a film keeps its phase if at most a twentieth of its middle layers' bonds break, as few are new, and as vectors they lie within 0.3 Å of the crystal's on average, and keep 40% of the differences between their lengths. A bond that moves by over 1.2 Å counts as broken.", "known_errors": ["r²SCAN+rVV10's bare surface energies, as means over Wulff shapes, against 17 measured on oxides, nearly all by calorimetry on powders: 28% off on average (our mark is 25%), and 7 are too large in size; the changes between them are 79% off (mark 50%), and 37 of 49 go the right way. This missed our marks. The measurements disagree too: monoclinic ZrO2 has 3.45 J/m² by its heat of solution (Radha et al., 2009), and 1.93 by that of adsorbing water (Drazin and Castro, 2015).", "r²SCAN+rVV10's shifts of the outer atoms, against 18 from diffraction on TiO2, Al2O3, MgO and ZnO: 64% off on average (our mark is 40%), and 12 are too large in size; 16 of 18 have the right sign. This missed our marks.", "The crystals' ionisation energies in HSE06, one-shot or self-consistent, against 9 from photoemission on oxides and GaN: 7% off on average (our mark is 10%), and 3 are too large in size; the changes between them are 71% off (mark 50%), and 24 of 27 go the right way. This missed our marks.", "A search with twice the effort, from another seed, found a lower form, by over 0.02 J/m², in 0 of 40 bare films that keep their phase. The largest gain was 0.00 J/m², or 0% of their mean surface energy.", "The records give the forms so found, but a film with no such start may have missed as much.", "In PBEsol, Quantum ESPRESSO's energies for each area differ from VASP's by 1.1% on average, in 82 of our bare films.", "On average over the 306 of our bare Hf0.5Zr0.5O2 films that had both, one-shot HSE06 differs from self-consistent HSE06 by 0.2% in the energy for each area, +0.05 eV (+0.6%) in the ionisation energy and +0.13 eV (+2.4%) in the gap."], "doubts": ["Some of these results are doubtful; see the notes after them."], "thickness_at_the_crystal's_density_nm": 1.43, "r²SCAN+rVV10_phase": "Of the 96 bonds that its middle has as cut, it has broken 4, and it has made 0 new. As vectors they lie 0.22 Å from the crystal's, and have 103% of the differences between their lengths. The coordination there is 6.5. So it keeps its phase. It is only metastable, as another film that was found lies 1.36 eV a cell (85 meV per cation) lower in r²SCAN+rVV10, at the same lattice. Of the 96 bonds that that one's middle has as cut, it has broken 12, and it has made 0 new. As vectors they lie 0.58 Å from the crystal's, and have 88% of the differences between their lengths. The coordination there is 6.8. So it has left its phase, as it was cut. Of the compound's crystals that we calculated, each turned and strained to fit, the nearest to its middle is polar orthorhombic (Pca2₁), with the atoms a root-mean-square 0.10 Å off, and the next is non-polar orthorhombic (Pbcn), at 0.40 Å.", "energies": {"about": "The film's energy over that of its crystal under the same strain, for the area of its two faces, so it's their mean.", "surface_energy_J_per_m2": {"r²SCAN+rVV10": 1.99, "r²SCAN": 1.732, "PBEsol": 1.623, "LDA": 1.864, "one-shot HSE06": 1.578, "HSE06": 1.576, "spread_as_percent_of_the_main_value": 21}, "the_compound's_usual_phase": "monoclinic (P2₁/c)", "the_film's_energy_over_that_phase's_crystal_meV_per_cation": {"r²SCAN+rVV10": 694.4, "r²SCAN": 633.1, "PBEsol": 599.3, "LDA": 663.0, "one-shot HSE06": 603.9, "HSE06": 602.6}, "its_own_crystal's_part_of_that_meV_per_cation": {"r²SCAN+rVV10": 108.0, "r²SCAN": 122.5, "PBEsol": 121.1, "LDA": 113.6, "one-shot HSE06": 138.9, "HSE06": 138.0}}, "r²SCAN+rVV10_stress": {"about": "The film's stress beyond its crystal's, as the mean of its two faces. It's positive where a face would shrink, and x is along the cell's first axis.", "surface_stress_N_per_m": {"xx": -5.95, "yy": 2.97, "xy": -0.02}, "the_crystal's_own_GPa": {"xx": 6.69, "yy": 1.27, "xy": 0.05}}, "levels_eV": {"the_top's_vacuum_over_the_bottom's": {"r²SCAN+rVV10": 0.0, "r²SCAN": 0.0, "PBEsol": 0.0, "LDA": 0.0, "HSE06": 0.0}, "about_the_edges": "Against the vacuum beside each face. The film's own edges are its last filled and first empty levels, wherever in the film they lie. The crystal's edges are those of the bulk, placed by the mean potential at the middle layers' cations, so they leave out surface states and confinement.", "the_film's_own_edges": {"r²SCAN+rVV10": {"top": {"ionisation_energy": 6.25, "electron_affinity": 2.42}, "bottom": {"ionisation_energy": 6.25, "electron_affinity": 2.41}, "gap": 3.84}, "one-shot HSE06": {"top": {"ionisation_energy": 7.01, "electron_affinity": 1.96}, "bottom": {"ionisation_energy": 7.01, "electron_affinity": 1.95}, "gap": 5.06}, "HSE06": {"top": {"ionisation_energy": 6.96, "electron_affinity": 2.01}, "bottom": {"ionisation_energy": 6.96, "electron_affinity": 2.01}, "gap": 4.95}}, "the_crystal's_edges": {"r²SCAN+rVV10": {"top": {"ionisation_energy": 7.12, "electron_affinity": 2.42}, "bottom": {"ionisation_energy": 7.11, "electron_affinity": 2.41}, "gap": 4.7}, "one-shot HSE06": {"top": {"ionisation_energy": 7.85, "electron_affinity": 1.91}, "bottom": {"ionisation_energy": 7.84, "electron_affinity": 1.9}, "gap": 5.94}, "HSE06": {"top": {"ionisation_energy": 7.84, "electron_affinity": 1.99}, "bottom": {"ionisation_energy": 7.83, "electron_affinity": 1.99}, "gap": 5.85}}}, "r²SCAN+rVV10_structure": {"about": "Coordinations are Hoppe's effective ones, with their weighted bond lengths. An anion's charge is Bader's, with its hydrogens'. A face's anions are those down to 1.2 Å under its outer layer of cations.", "space_group_within_0.05_A": "P2_1", "its_cut_leaves_two_like_faces": true, "the_crystal": {"coordination": 6.6, "bond_A": 2.15, "bader_charge_e": 2.68, "anions": ["8 O on 4 cations at 2.23 Å, -1.34 e"]}, "layers_of_cations_from_the_top": {"coordination": [4.7, 5.9, 6.9, 6.2, 6.2, 6.9, 5.9, 4.7], "bond_A": [2.038, 2.107, 2.162, 2.125, 2.125, 2.162, 2.107, 2.039], "bader_charge_e": [2.58, 2.64, 2.68, 2.67, 2.67, 2.68, 2.64, 2.58]}, "spacings_between_them_A": [1.629, 1.831, 1.718, 1.878, 1.717, 1.831, 1.628], "their_changes_from_the_crystal's_percent": [-8.6, 2.8, -3.6, 5.4, -3.6, 2.8, -8.6], "each_face's_anions_and_any_foreign_ones_inside": {"top": ["3 O on 2 cations at 1.98 Å, -1.25 e", "1 O on 3 cations at 2.14 Å, -1.33 e"], "bottom": ["3 O on 2 cations at 1.98 Å, -1.25 e", "1 O on 3 cations at 2.14 Å, -1.33 e"]}, "cell_A": [[5.138, 0.0, 0.0], [0.0, 7.352, 0.0], [0.0, 0.0, 27.8]], "fractional_positions": {"O": "0.0586 0.6317 0.7479; 0.7958 0.1159 0.7268; 0.2896 0.0628 0.7232; 0.5924 0.5249 0.7214; 0.7357 0.8408 0.6677; 0.1628 0.4055 0.6650; 0.2339 0.8111 0.6574; 0.6958 0.3210 0.6508; 0.2588 0.1131 0.6086; 0.7554 0.6143 0.5994; 0.7651 0.0573 0.5915; 0.2523 0.5549 0.5857; 0.7039 0.3495 0.5427; 0.2620 0.8541 0.5376; 0.1896 0.2717 0.5284; 0.7619 0.8152 0.5240; 0.2620 0.5811 0.4759; 0.6900 0.1245 0.4715; 0.7621 0.5422 0.4624; 0.2044 0.0467 0.4573; 0.7524 0.8414 0.4143; 0.2653 0.3390 0.4084; 0.2554 0.7820 0.4005; 0.7591 0.2832 0.3914; 0.1960 0.0754 0.3492; 0.7340 0.5851 0.3426; 0.6629 0.9907 0.3350; 0.2355 0.5557 0.3323; 0.0926 0.8717 0.2786; 0.7890 0.3332 0.2768; 0.2952 0.2807 0.2731; 0.5588 0.7648 0.2521", "Zr": "0.9160 0.3858 0.7208; 0.4820 0.5811 0.6556; 0.0024 0.8352 0.5946; 0.4959 0.0905 0.5354; 0.9961 0.3057 0.4646; 0.5025 0.5610 0.4054; 0.9823 0.8150 0.3443; 0.4162 0.0108 0.2792", "Hf": "0.0159 0.8744 0.7192; 0.5177 0.0742 0.6672; 0.9977 0.3286 0.5965; 0.5249 0.5914 0.5322; 0.0249 0.8050 0.4678; 0.4980 0.0678 0.4035; 0.0177 0.3222 0.3328; 0.5158 0.5221 0.2807"}}, "notes_on_the_results": {"doubts": ["Any faces with which it leaves its phase are passed over, so its faces needn't be those that it has at other thicknesses.", "No barrier towards the lower film was calculated, so this one may only rest on a shoulder on the way there."]}, "run_times": ["a crystal's r²SCAN+rVV10 relaxation in VASP, with steps from PET-MAD, 6 runs (12 to 24 atoms): 246 to 776 s each on 16 vCPUs (AMD EPYC, Intel Xeon).", "a search of the faces with the learned potential PET-MAD, 2 runs (48 atoms): 215 to 320 s each on 16 vCPUs (AMD EPYC, Intel Xeon).", "a film's r²SCAN+rVV10 relaxation in VASP, with steps from PET-MAD, 8 runs (48 atoms): 451 to 2,172 s each on 16 vCPUs (AMD EPYC, Intel Xeon).", "relaxations with the learned potential PET-MAD, 3 runs (48 atoms): 66 to 135 s each on 8 vCPUs (AMD EPYC, Intel Xeon).", "a film's single points in VASP, in r²SCAN+rVV10, r²SCAN, PBEsol and the LDA, with Bader's charges by critic2 (48 atoms): 629 s on 16 vCPUs (AMD EPYC).", "a film's one-shot HSE06 single point in VASP, after one in r²SCAN+rVV10 (48 atoms): 1,280 s on 16 vCPUs (Intel Xeon).", "a film's HSE06 single point in VASP, after one in r²SCAN+rVV10 (48 atoms): 4,671 s on 32 vCPUs (Intel Xeon).", "a crystal's single points in VASP, in r²SCAN+rVV10, r²SCAN, PBEsol and the LDA, with Bader's charges by critic2, 2 runs (12 atoms): 148 to 160 s each on 8 vCPUs (Intel Xeon).", "a crystal's one-shot HSE06 single point in VASP, after one in r²SCAN+rVV10, 4 runs (12 atoms): 203 to 256 s each on 8 vCPUs (AMD EPYC).", "a crystal's HSE06 single point in VASP, after one in r²SCAN+rVV10, 4 runs (12 atoms): 899 to 1,263 s each on 32 vCPUs (AMD EPYC).", "a crystal's single points in VASP, in r²SCAN+rVV10, r²SCAN, PBEsol and the LDA, with Bader's charges by critic2, 2 runs (12 atoms): 192 to 322 s each on 16 vCPUs (AMD EPYC)."]}